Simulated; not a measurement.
{"formula": "Cs3CuCl5", "space_group": "Ibam", "property": "band gap and magnetic moments under pressure", "method": {"name": "r²SCAN+rVV10, from cells of slightly less and more volume with the shape and atoms relaxed, at 0 K", "program": "dft", "known_error": "In our tests of r²SCAN on nine mostly stiff crystals without moments, the gap's dE/d ln V was on average 1.0 eV from the measured one and its dE/dP 7 meV per GPa, though a soft crystal's error per GPa can be many times that, and those tests say nothing of a magnet's slopes."}, "notes": ["The remaining notes are on the crystal's structure and ground state.", "Without a U, the gap in r²SCAN+rVV10 of a compound with moments on an open d shell can be several times too narrow.", "r²SCAN+rVV10 can choose the wrong magnetic order, or give one to a crystal that really has none."], "caution": "The crystal's structure or ground state is in some doubt; see the notes after the results.", "structure": {"cell": {"a": 8.971, "b": 9.137, "c": 14.613}, "sites": [["Cs", "4a", 0, 0, 0.25], ["Cs", "8j", 0.1674, 0.3391, 0], ["Cu", "4b", 0.5, 0, 0.25], ["Cl", "4c", 0, 0, 0], ["Cl", "16k", 0.1216, 0.349, 0.3446]], "relaxed_in": "r²SCAN+rVV10", "starting_structure": "a calculated one from the Alexandria database"}, "values": {"gap_slope_with_pressure_meV_per_GPa": -100, "gap_slope_with_log_volume_eV": 1.51, "least_direct_gap_slope_with_log_volume_eV": 1.38, "log_moment_slope_with_log_volume": 0.03, "hydrostatic_bulk_modulus_GPa": 15.1}, "ground_state": {"method": "r²SCAN+rVV10", "program": "dft", "energy_above_hull_meV_per_atom": 24, "band_gap_eV": 0.69, "magnetic_order": "ferromagnetic", "kind_of_order_is_decided_in_this_method": false}, "notes_on_the_results": {"notes": ["With 2% less and more volume (steps of 0.02 in ln V), and the shape and atoms relaxed, in the same magnetic order, the pressure changes by +0.32 and −0.29 GPa, which is a bulk modulus of 15.1 GPa. Each 1% of volume changes a by 0.46%, b by 0.33% and c by 0.21%.", "The r²SCAN+rVV10 gap changes by −30 meV when squeezed and by +30 meV when stretched, so dE/d ln V is 1.51 eV and dE/dP is −100.2 meV per GPa.", "The least direct gap changes by −28 meV when squeezed and by +27 meV when stretched, so its dE/d ln V is 1.38 eV and its dE/dP is −91.5 meV per GPa.", "The integral of the spin density's size, which is 0.12 μB per atom, changes by −0.05% when squeezed and by +0.05% when stretched, so d ln m/d ln V is 0.03. The net moment doesn't change.", "The remaining notes are on the crystal's structure and ground state.", "The crystal's relaxation began in space group I4/mcm with 18 atoms in the primitive cell, and didn't keep that symmetry.", "The magnetic order is undecided, since the lowest states are too close to rank with confidence."]}, "run_times": {"this_property": ["r²SCAN+rVV10 relaxation in a fixed cell, 6 runs (18 atoms, 72 k-points, spin-polarised): from 28 s (1 step) to 75 s (4 steps) on 16 vCPUs (Intel Xeon), summing to 4.4 min.", "r²SCAN+rVV10 single point with band energies, 3 runs (18 atoms, 72 k-points, bands at 22 k-points, spin-polarised): 22 to 38 s each on 16 vCPUs (Intel Xeon), summing to 98 s.", "Together these used 97 vCPU-minutes."]}}